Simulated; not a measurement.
{"film": "amorphous In–Ga–Zn oxide (In:Ga:Zn = 10:1:1)", "defect": "two H in an oxygen vacancy", "method": "Plane-wave PAW DFT in VASP 6.6.1, with the potentials In_d, Ga_d_GW, Zn, O and H, at 450 eV, in a periodic amorphous cell of about 72 metal atoms, made self-consistent at the one k-point (¼, ¼, ¼). Each run begins with a rough one in PBEsol, which in a charged cell gives a BRMIX warning, as it starts from neutral atoms. Every run is a single point at a structure that r²SCAN relaxed in our DFT code, in a cell that a learned potential had quenched. A defect's structure is a minimum from a search about one site. It needn't be the lowest there, nor its charge the stable one. The cell has one defect for about 100 O, and a uniform background cancels any charge. Its O are matched to the perfect film's by the least movement, which also names any vacant site, and a distance from the defect is from the nearest of that site and its H. r²SCAN and LAK are meta-GGAs, and HSE06 is a screened hybrid. A quadrupole coupling, as NMR sees it, is C_Q = eQV_zz/h, where V_zz is the largest principal value in size of the electric field gradient at the nucleus, with the atoms at rest and no spin. η is that tensor's asymmetry, from 0 to 1, and near 1 the sign of C_Q means little. Q is 2.85783 for ²H, −25.58 for ¹⁷O, 772 for ¹¹⁵In, 107 for ⁷¹Ga and 122 for ⁶⁷Zn, in mb (Pyykkö, Mol. Phys. 116, 1328, 2018), the last good to 8%. The cores are frozen, so their polarisation is left out. The atoms described are any H, any hydroxyl's O, the nearest metal to any H on metal and, where electrons are trapped, the nearby metal or pair of metals whose spheres gain most s electrons in r²SCAN. Beside an H, those must also match the metals that hold the electrons in our DFT code. If that leaves no O or no metal, the most changed one is added, which is that within 4 Å whose 1s level the defect moves most, up or down. In, Ga and Zn count as bonded to O within 2.65, 2.35 and 2.5 Å, and to H within 2.45, 2.2 and 2.25, and H to O within 1.3.", "film's_making": "The film is modelled by 7 cubic, periodic and stoichiometric cells of 177 atoms, with no surface and no hydrogen of their own. A learned potential cooled each from a melt, at 30 K/ps from 1,900 to 700 K, at no pressure. Most compositions were cooled more slowly, but those like this one then tend to crystallise. 1 more of this film's cells was dropped for beginning to crystallise. r²SCAN relaxed the cells to zero pressure, though a cube keeps a shear stress of about 1 GPa, and aged them: it put a vacancy (neutral, and +2) or a proton at each O, or a hydride beside each metal atom, relaxed, undid that and relaxed again, and kept any form that was over 0.04 eV lower with no O–O or metal–metal bond. A wider search can still find lower ones. A sputtered or ALD film isn't made so, and its structure may differ.", "known_errors": "Against PySCF's r²SCAN with all electrons in 11 small molecules, the gradients at In, Ga and Zn were on average 10 to 12% too small with the usual potentials, and 2 to 4% with semicore ones, which free the next s and p shells. With either they were about 4% too small at O, and 3% too large at H. In four cells of amorphous InGaZnO₄, semicore potentials raised In's by 10%, Ga's by 9% and Zn's by 4%. No value here is corrected for that. In five defects' cells with the usual potentials, a cutoff of 600 eV or four k-points moved an element's in r²SCAN by under 1% on average. No larger cell was tried, and no second code has repeated a film.", "lab_check": "Against seven measured couplings of Zn, Ga and O in crystalline oxides and hydroxides, r²SCAN's median miss was 20%, which misses our bar of 15%, LAK's 20% and HSE06's 18%. r²SCAN's were 20 to 26% too small at three Ga, 43% at the one Zn, and up to 17% too large at three O. With semicore potentials, which we tried afterwards, its median miss was 18%. We found none at In or H, or in a film.", "series": "Quadrupole couplings: pairs of H in oxygen vacancies in amorphous In–Ga–Zn oxide (In:Ga:Zn = 10:1:1)", "cell": {"name": "cell 2, site 77", "atoms_with_no_defect": "In60 Ga6 Zn6 O105", "side_Å": 13.31, "film's_density_g/cm³": 6.57}, "charge": "0", "hydrogen_is": "two H on metals", "metals_about_the_vacant_site_in_the_perfect_film": "In2GaZn", "atoms_within_4_Å_of_the_defect_or_described_below,_by_their_numbers_in_this_cell,_xyz_in_Å": "the vacant site: 0.71 -0.34 0.84; H 176: 0.00 0.00 0.00; H 177: 1.19 -0.88 1.45; Zn 69: 0.32 -1.61 2.58; Ga 64: 2.57 0.11 1.89; In 12: -0.29 1.68 0.81; In 6: 1.52 -0.03 -1.18; O 82: 1.26 1.51 2.22; O 168: 3.40 -1.63 1.98; O 97: -0.22 0.06 -2.54; O 106: 0.96 2.12 -1.09; O 109: -1.64 -2.09 -0.25; O 112: 3.07 0.73 0.16; O 80: 1.44 -1.34 4.24; O 91: 0.08 -3.47 1.81; O 162: -2.13 1.14 1.59; In 51: -1.82 -1.26 -2.18; O 74: -1.58 -1.25 2.84; O 144: -2.97 0.16 -0.99; In 59: -2.88 -0.81 0.99; O 156: 2.64 -1.86 -1.29; O 142: 3.65 0.83 3.26; In 48: -0.37 2.17 -2.75; In 53: 4.08 -2.47 0.20; In 45: 3.27 -2.70 3.69; Ga 65: -0.79 -3.61 0.18; O 81: -0.71 3.68 0.65; Ga 60: 1.50 -4.64 2.03; In 47: 2.68 2.94 -0.35", "nuclei": [{"nucleus": "²H of atom 176", "is": "an H on metal", "neighbours_(and_how_many_O_each_metal_has)": "In at 1.89 Å (4 O), In at 1.93 Å (5 O); nearest O at 2.55 and 2.57 Å; H at 2.07 Å", "C_Q_MHz": {"r²SCAN": 0.041, "LAK": 0.042, "HSE06": 0.043}, "η": {"r²SCAN": 0.64, "LAK": 0.64, "HSE06": 0.63}}, {"nucleus": "²H of atom 177", "is": "an H on metal", "neighbours_(and_how_many_O_each_metal_has)": "Zn at 1.61 Å (3 O), Ga at 1.75 Å (4 O); nearest O at 2.40 and 2.52 Å; H at 2.07 Å", "C_Q_MHz": {"r²SCAN": 0.068, "LAK": 0.07, "HSE06": 0.07}, "η": {"r²SCAN": 0.46, "LAK": 0.46, "HSE06": 0.47}}, {"nucleus": "¹⁷O of atom 168", "is": "the most changed O within 4 Å", "neighbours_(and_how_many_O_each_metal_has)": "Ga at 1.93 Å (4 O), In at 2.02 Å (5 O), In at 2.09 Å (5 O)", "from_the_defect_Å": 2.4, "in_the_perfect_film": "Ga at 1.92 Å (5 O), In at 2.05 Å (5 O), In at 2.13 Å (5 O)", "moved_from_there_Å": 0.52, "in_the_perfect_film_in_r²SCAN": {"C_Q_MHz": 4.91, "η": 0.43}, "C_Q_MHz": {"r²SCAN": 6.25, "LAK": 5.78, "HSE06": 6.52}, "η": {"r²SCAN": 0.28, "LAK": 0.28, "HSE06": 0.28}}, {"nucleus": "¹¹⁵In of atom 12", "is": "the nearest metal to an H on metal", "neighbours": "O at 2.04, 2.07, 2.10 and 2.31 Å; H at 1.89 Å; nearest metal In at 3.19 Å", "from_the_defect_Å": 1.89, "in_the_perfect_film": "O at 2.05, 2.07, 2.10, 2.21 and 2.23 Å; nearest metal Ga at 3.21 Å", "moved_from_there_Å": 0.18, "in_the_perfect_film_in_r²SCAN": {"C_Q_MHz": 264, "η": 0.23}, "C_Q_MHz": {"r²SCAN": 211, "LAK": 209, "HSE06": 219}, "η": {"r²SCAN": 0.65, "LAK": 0.68, "HSE06": 0.62}}, {"nucleus": "⁶⁷Zn of atom 69", "is": "the nearest metal to an H on metal", "neighbours": "O at 1.95, 2.01 and 2.03 Å; H at 1.61 Å; nearest metal Ga at 2.91 Å", "from_the_defect_Å": 1.61, "in_the_perfect_film": "O at 1.97, 1.99, 2.01 and 2.06 Å; nearest metal Ga at 2.87 Å", "moved_from_there_Å": 0.23, "in_the_perfect_film_in_r²SCAN": {"C_Q_MHz": -5.7, "η": 0.54}, "C_Q_MHz": {"r²SCAN": -16.5, "LAK": -16.9, "HSE06": -17.1}, "η": {"r²SCAN": 0.83, "LAK": 0.83, "HSE06": 0.81}}], "other_atoms_within_4_Å": {"columns": "the atom (and its neighbours), its distance from the defect in Å, C_Q in MHz in the perfect film in r²SCAN, the same here in r²SCAN, LAK and HSE06, and η here in r²SCAN", "rows": ["Ga 64 (4 O and 1 H, was 5 O) 1.75 15.2 14.1 14.2 14.3 0.31", "In 6 (5 O and 1 H, was 6 O) 1.93 151 -137 -137 -145 0.70", "O 82 (In2Ga) 2.38 3.33 3.73 3.42 3.95 0.70", "O 97 (In4) 2.55 1.96 2.07 1.99 2.07 0.20", "O 106 (In4) 2.57 2.66 -3.28 -3.04 -3.46 0.35", "O 109 (In2Ga) 2.66 5.47 5.38 4.95 5.65 0.30", "O 112 (In3Ga) 2.69 -1.67 2.76 2.61 2.87 0.29", "O 80 (In2GaZn) 2.84 2.77 2.96 2.77 3.12 0.19", "O 91 (Ga2Zn) 2.84 4.25 4.39 4.10 4.56 0.33", "O 162 (In3) 2.89 3.75 3.35 3.07 3.55 0.46", "In 51 (5 O) 3.11 183 -170 -168 -180 0.93", "O 74 (In3Zn) 3.12 -1.30 -1.23 -1.18 -1.30 0.80", "O 144 (In2Zn2) 3.14 2.85 2.92 2.80 3.04 0.46", "In 59 (6 O) 3.15 -140 -137 -135 -144 0.85", "O 156 (In4) 3.25 -2.63 -3.25 -3.09 -3.40 0.30", "O 142 (In3Ga, was In2Ga) 3.50 4.44 3.33 3.16 3.45 0.66", "In 48 (5 O) 3.52 -161 149 146 159 0.96", "In 53 (5 O) 3.52 126 90 90 92 0.45", "In 45 (5 O) 3.56 -159 -121 -121 -129 0.80", "Ga 65 (4 O) 3.60 -14.7 -15.0 -15.1 -15.7 0.81", "O 81 (In3) 3.80 5.70 5.76 5.33 6.06 0.14", "Ga 60 (4 O) 3.82 16.6 15.9 15.7 16.4 0.91", "In 47 (5 O) 3.99 -270 -332 -331 -351 0.75"]}, "run_times": ["r²SCAN ground state, with core levels and field gradients, in VASP, 2 runs (177 to 178 atoms): 630 to 903 s each on 16 vCPUs (AMD EPYC, Intel Xeon).", "LAK ground state, with core levels and field gradients, in VASP (178 atoms): 951 s on 16 vCPUs (AMD EPYC).", "HSE06 ground state, with core levels and field gradients, in VASP (178 atoms): 3,979 s on 16 vCPUs (AMD EPYC)."]}